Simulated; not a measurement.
{"material": "V₂H on 6H-SiC(0001)", "family": "contacts to silicon carbide", "design": {"semiconductor": "6H-SiC", "face": "(0001)", "contact": "V2H"}, "name": "V₂H on 6H-SiC(0001)", "semiconductor": "6H-SiC", "semiconductor_face": "(0001)", "contact": "V2H", "contact_structure": "relaxed from COD 2300580", "contact_space_group": "C2/m", "spin": "none, so any magnetic order is left out", "terminating_element": null, "segregated_element": null, "method": "Periodic cells of alternating semiconductor and contact, each with two interfaces and its own orientation of the contact, which takes the strain. The learned potential PET-MAD chose each cell's endings and arrangement. Our DFT code then relaxed all but the semiconductor's middle in r²SCAN (PAW, 480 eV). A barrier joins r²SCAN's Fermi level to the bulk's HSE06 band edges through the electrostatic potential in that middle, with spin–orbit coupling in the valence edge. It is the named face's, and the interface energy is the mean of that face's and the opposite one's. The interface energy is against the bulk semiconductor and the strained contact, whose strain energy is the learned potential's, at the chemical potentials given, which are in the middle of any range that is left free, and against the pure element for any added atoms. That with no reservoir has each cell at the potentials that favour it least, of those that the two crystals allow. A relaxation has settled once its forces are under 0.12 eV/Å and the next step promises under 0.03 eV, or once they are under 0.35 eV/Å and two steps have gained under 0.03 eV.", "check_against_measurements": {"summary": "This method failed its comparison with measurements on such contacts. Against 8 published barriers of cleanly laid or reacted contacts on bare 6H-SiC, it was 0.39 eV off (root mean square), and 0.18 eV too high on average. Seven more, on oxygen-covered 3C-SiC, were 0.71 eV too low. Over all 15, the difference between two contacts was 0.51 eV off, which is worse than the 0.41 eV of predicting none, and had the right sign in only 12 of 23 pairs that differ by 0.2 eV or more. Most compounds, and interface energies, are unchecked. The calculated gaps are 0.11 to 0.14 eV under the measured ones in Hara's thesis (Kyoto University). So these values are this method's, and aren't known to be a real contact's.", "properties": {}}, "notes": ["on this polar face the barrier is rough, as the potential's slope in the semiconductor's middle is followed in a straight line to the face", "every interface is clean and at 0 K; the search lets the outer 3 to 4 Å of each crystal mix, which for a reactive metal can take up most or all of the contact, as that may be only 11 Å thick", "the search is short and can miss the lowest arrangement, and the barriers have no image lowering or band bending", "the k-mesh is shifted to leave out the zone's centre, so states at a band's very edge aren't sampled; a negative barrier means that the Fermi level lies in the band, and its size is rough", "VASP supplied the band edges' small steps from the k-mesh to the true extrema, and the spin–orbit shift", "the search could add or remove outer atoms, so the element that meets the contact needn't be the one that usually ends this face"], "electron_barrier_eV": 0.7, "hole_barrier_eV": 2.21, "hse06_band_gap_eV": 2.91, "interface_energy_J_per_m2": 1.37, "interface_energy_with_no_reservoir_J_per_m2": 1.65, "values_are": "means over the cells", "cells_without_a_result": 0, "barrier_standard_error_eV": 0.14, "barrier_standard_error_is": "from the 0.27 eV by which such a contact's cells usually scatter", "chemical_potentials_against_the_elements_eV": {"Si": -0.36, "C": -0.36, "V": -0.13, "H": -0.27}, "cells": [{"contact_face": "(111)", "contact_strains_percent": [3.0, -3.6], "area_angstrom2": 41.0, "formula": "C37H20Si40V42", "electron_barrier_eV": 0.64, "hole_barrier_eV": 2.26, "interface_energy_J_per_m2": 1.16, "rough_electron_barrier_at_the_opposite_face_eV": 0.93, "k_mesh": [6, 4, 1], "largest_force_eV_per_angstrom": 0.136, "relaxation_settled": true, "thickest_mixed_layer_angstrom": 1.3, "contact_atoms": 62, "contact_atoms_over_3.6_angstrom_from_the_semiconductors": 37, "structure_from_the_learned_potential": {"lattice_angstrom": [[0.0, 5.329, 0.0], [-7.692, -2.664, 0.0], [-1.838, 0.582, 34.554]], "species": ["H", "H", "H", "H", "V", "V", "V", "V", "V", "V", "H", "H", "V", "V", "V", "V", "V", "V", "Si", "Si", "Si", "Si", "Si", "C", "C", "C", "C", "C", "Si", "Si", "Si", "Si", "Si", "C", "C", "C", "C", "C", "Si", "Si", "Si", "Si", "Si", "C", "C", "C", "C", "C", "Si", "Si", "Si", "Si", "Si", "C", "C", "C", "C", "C", "Si", "Si", "Si", "Si", "Si", "C", "C", "C", "C", "C", "Si", "Si", "Si", "Si", "Si", "C", "C", "C", "C", "C", "Si", "Si", "Si", "Si", "Si", "C", "C", "C", "C", "C", "Si", "Si", "Si", "Si", "Si", "V", "V", "C", "V", "V", "V", "V", "H", "H", "C", "V", "V", "V", "V", "V", "H", "V", "H", "H", "V", "V", "V", "H", "H", "H", "V", "V", "V", "V", "V", "V", "H", "H", "H", "V", "V", "V", "V", "V", "V", "H", "H", "H", "V", "V", "V"], "cartesian_positions_angstrom": [[-4.967, -0.699, -16.337], [-2.711, 3.795, -14.125], [-0.027, 4.647, -14.117], [-5.246, 2.903, -14.066], [-7.109, -1.69, -13.735], [-0.828, 3.059, -13.709], [-2.038, 0.093, -13.715], [-3.386, 2.142, -13.695], [-4.565, -0.787, -13.681], [-5.922, 1.273, -13.684], [-1.4, 4.228, -12.512], [-0.161, 2.003, -12.502], [-6.457, -0.132, -11.536], [-3.998, 0.637, -11.533], [-5.238, 2.92, -11.512], [-1.514, 1.455, -11.509], [-2.784, 3.69, -11.497], [-0.032, 4.758, -11.492], [-7.515, -1.253, -9.747], [-4.616, -0.886, -9.739], [-3.179, 2.04, -9.745], [-1.688, -0.5, -9.737], [-6.076, 1.51, -9.733], [-7.663, -0.935, -7.88], [-1.556, 4.495, -7.878], [-3.097, 1.818, -7.872], [-4.616, -0.891, -7.856], [-6.142, 1.728, -7.852], [-1.531, 2.679, -7.295], [-3.092, 0.029, -7.227], [-7.685, 2.641, -7.222], [-6.152, -0.027, -7.211], [-4.627, 2.666, -7.213], [-6.156, -0.008, -5.336], [-3.082, 0.008, -5.346], [-4.62, 2.666, -5.337], [0.002, -0.008, -5.342], [-1.532, 2.669, -5.383], [-0.004, 1.773, -4.717], [-4.616, -0.887, -4.706], [-6.154, 1.771, -4.707], [-1.54, 4.439, -4.72], [-3.072, 1.784, -4.718], [0.0, 1.776, -2.831], [-4.615, -0.888, -2.831], [-6.153, 1.776, -2.831], [-1.538, 4.441, -2.831], [-3.077, 1.776, -2.831], [-1.538, 0.888, -2.204], [-6.153, -1.776, -2.204], [0.0, 3.553, -2.204], [-3.077, 3.553, -2.204], [-4.615, 0.888, -2.204], [-1.538, 0.888, -0.317], [-6.153, -1.776, -0.317], [0.0, 3.553, -0.317], [-3.077, 3.553, -0.317], [-4.615, 0.888, -0.317], [-6.153, 0.0, 0.314], [-3.077, 0.0, 0.314], [-4.615, 2.664, 0.314], [0.0, 0.0, 0.314], [-1.538, 2.664, 0.314], [-6.153, 0.0, 2.206], [-3.077, 0.0, 2.206], [-4.615, 2.664, 2.206], [0.0, 0.0, 2.206], [-1.538, 2.664, 2.206], [-1.538, 0.888, 2.831], [-6.153, -1.776, 2.831], [0.0, 3.553, 2.831], [-3.077, 3.553, 2.831], [-4.615, 0.888, 2.831], [-1.54, 0.896, 4.728], [-6.148, -1.776, 4.742], [0.004, 3.542, 4.729], [-3.083, 3.554, 4.712], [-4.613, 0.895, 4.737], [-0.001, 1.764, 5.36], [-4.601, -0.879, 5.346], [-6.158, 1.774, 5.348], [-1.546, 4.436, 5.311], [-3.077, 1.792, 5.354], [-1.565, 4.418, 7.164], [-3.086, 1.806, 7.257], [-4.59, -0.865, 7.249], [-6.188, 1.771, 7.255], [-7.698, -0.938, 7.283], [-6.138, -0.021, 7.817], [-0.083, 5.258, 7.838], [-4.645, 2.696, 7.837], [-3.028, 0.033, 7.866], [-1.541, 2.674, 7.902], [-6.142, 1.66, 9.631], [-4.524, -0.711, 9.749], [-0.308, 5.037, 9.775], [-7.282, -1.116, 9.785], [-3.343, 2.12, 9.886], [-1.014, 3.22, 10.29], [-2.154, 0.203, 10.345], [-2.861, 3.808, 10.394], [-5.833, -1.302, 10.809], [-4.83, 1.064, 10.882], [-6.332, 0.062, 11.957], [-5.195, 2.82, 12.035], [-0.001, 4.787, 12.071], [-1.24, 1.806, 12.275], [-2.729, 3.711, 12.314], [-1.931, 0.075, 12.318], [-3.707, 0.773, 12.417], [-7.138, -1.517, 12.529], [-4.556, -0.872, 12.588], [-4.599, -0.947, 14.391], [-7.078, -1.797, 14.306], [-1.931, -0.022, 14.358], [-6.443, -0.149, 14.69], [-1.295, 1.662, 14.518], [-3.854, 0.713, 14.344], [-5.757, 1.488, 14.266], [-0.563, 3.305, 14.294], [-3.176, 2.403, 14.416], [-3.923, 0.597, 16.504], [-6.483, -0.274, 16.491], [-1.34, 1.483, 16.494], [-5.748, 1.339, 16.109], [-0.619, 3.122, 16.147], [-3.214, 2.25, 16.411], [-5.13, 2.996, 16.482], [-7.666, 2.12, 16.458], [-2.527, 3.915, 16.461], [-3.287, 2.096, 18.63], [-5.814, 1.258, 18.705], [-0.79, 2.968, 18.676], [-5.186, 2.888, 18.999], [-0.052, 4.588, 19.02], [-2.608, 3.734, 19.005], [-4.447, -0.818, 18.611], [-7.06, -1.8, 18.642], [-1.916, 0.046, 18.613]]}, "structure_relaxed_in_r2scan": {"lattice_angstrom": [[0.0, 5.329, 0.0], [-7.692, -2.664, 0.0], [-1.859, 0.757, 34.464]], "species": ["H", "H", "H", "H", "V", "V", "V", "V", "V", "V", "H", "H", "V", "V", "V", "V", "V", "V", "Si", "Si", "Si", "Si", "Si", "C", "C", "C", "C", "C", "Si", "Si", "Si", "Si", "Si", "C", "C", "C", "C", "C", "Si", "Si", "Si", "Si", "Si", "C", "C", "C", "C", "C", "Si", "Si", "Si", "Si", "Si", "C", "C", "C", "C", "C", "Si", "Si", "Si", "Si", "Si", "C", "C", "C", "C", "C", "Si", "Si", "Si", "Si", "Si", "C", "C", "C", "C", "C", "Si", "Si", "Si", "Si", "Si", "C", "C", "C", "C", "C", "Si", "Si", "Si", "Si", "Si", "V", "V", "C", "V", "V", "V", "V", "H", "H", "C", "V", "V", "V", "V", "V", "H", "V", "H", "H", "V", "V", "V", "H", "H", "H", "V", "V", "V", "V", "V", "V", "H", "H", "H", "V", "V", "V", "V", "V", "V", "H", "H", "H", "V", "V", "V"], "cartesian_positions_angstrom": [[-4.889, -0.751, -16.249], [-2.726, 3.811, -14.017], [0.068, 4.602, -14.006], [-5.221, 2.898, -13.913], [-7.077, -1.7, -13.707], [-0.801, 3.043, -13.717], [-2.008, 0.113, -13.71], [-3.37, 2.133, -13.696], [-4.53, -0.778, -13.7], [-5.885, 1.242, -13.7], [-1.362, 4.211, -12.495], [-0.12, 2.028, -12.482], [-6.4, -0.154, -11.508], [-3.969, 0.633, -11.513], [-5.195, 2.887, -11.499], [-1.501, 1.478, -11.501], [-2.774, 3.7, -11.511], [0.01, 4.748, -11.491], [-7.52, -1.229, -9.746], [-4.614, -0.904, -9.74], [-3.167, 2.061, -9.747], [-1.682, -0.509, -9.753], [-6.057, 1.506, -9.726], [-7.663, -0.939, -7.875], [-1.562, 4.49, -7.886], [-3.093, 1.824, -7.869], [-4.613, -0.889, -7.848], [-6.138, 1.731, -7.844], [-1.526, 2.679, -7.296], [-3.091, 0.033, -7.235], [-7.689, 2.634, -7.232], [-6.151, -0.025, -7.219], [-4.622, 2.668, -7.219], [-6.153, -0.011, -5.334], [-3.082, 0.012, -5.342], [-4.622, 2.668, -5.333], [0.006, -0.012, -5.34], [-1.529, 2.669, -5.371], [0.001, 1.77, -4.723], [-4.615, -0.887, -4.712], [-6.152, 1.768, -4.712], [-1.539, 4.441, -4.726], [-3.075, 1.786, -4.725], [0.0, 1.776, -2.831], [-4.615, -0.888, -2.831], [-6.153, 1.776, -2.831], [-1.538, 4.441, -2.831], [-3.077, 1.776, -2.831], [-1.538, 0.888, -2.204], [-6.153, -1.776, -2.204], [0.0, 3.553, -2.204], [-3.077, 3.553, -2.204], [-4.615, 0.888, -2.204], [-1.538, 0.888, -0.317], [-6.153, -1.776, -0.317], [0.0, 3.553, -0.317], [-3.077, 3.553, -0.317], [-4.615, 0.888, -0.317], [-6.153, 0.0, 0.314], [-3.077, 0.0, 0.314], [-4.615, 2.664, 0.314], [0.0, 0.0, 0.314], [-1.538, 2.664, 0.314], [-6.153, 0.0, 2.206], [-3.077, 0.0, 2.206], [-4.615, 2.664, 2.206], [0.0, 0.0, 2.206], [-1.538, 2.664, 2.206], [-1.538, 0.888, 2.831], [-6.153, -1.776, 2.831], [0.0, 3.553, 2.831], [-3.077, 3.553, 2.831], [-4.615, 0.888, 2.831], [-1.538, 0.897, 4.71], [-6.148, -1.778, 4.74], [0.002, 3.54, 4.732], [-3.079, 3.559, 4.699], [-4.625, 0.889, 4.726], [-0.002, 1.761, 5.367], [-4.6, -0.883, 5.346], [-6.161, 1.775, 5.367], [-1.546, 4.444, 5.32], [-3.08, 1.789, 5.328], [-1.569, 4.428, 7.172], [-3.082, 1.797, 7.184], [-4.589, -0.868, 7.234], [-6.182, 1.779, 7.277], [-7.706, -0.932, 7.284], [-6.129, -0.023, 7.83], [-0.092, 5.262, 7.857], [-4.602, 2.691, 7.877], [-3.048, 0.059, 7.878], [-1.568, 2.67, 7.913], [-6.188, 1.685, 9.658], [-4.569, -0.652, 9.866], [-0.361, 5.085, 9.82], [-7.324, -1.058, 9.767], [-3.443, 2.26, 10.098], [-1.09, 3.275, 10.284], [-2.205, 0.29, 10.324], [-2.894, 3.931, 10.448], [-5.933, -1.261, 10.878], [-4.906, 1.168, 10.968], [-6.387, 0.131, 12.003], [-5.246, 2.905, 12.148], [-0.06, 4.865, 12.072], [-1.281, 1.894, 12.267], [-2.729, 3.82, 12.335], [-1.934, 0.166, 12.389], [-3.722, 0.873, 12.449], [-7.18, -1.458, 12.536], [-4.533, -0.787, 12.561], [-4.605, -0.824, 14.385], [-7.118, -1.697, 14.341], [-1.946, 0.072, 14.364], [-6.456, -0.049, 14.598], [-1.309, 1.748, 14.563], [-3.867, 0.823, 14.441], [-5.779, 1.611, 14.328], [-0.592, 3.392, 14.305], [-3.183, 2.502, 14.432], [-3.924, 0.722, 16.481], [-6.49, -0.18, 16.452], [-1.349, 1.584, 16.481], [-5.807, 1.473, 16.672], [-0.706, 3.256, 16.732], [-3.208, 2.37, 16.419], [-5.121, 3.136, 16.474], [-7.672, 2.24, 16.458], [-2.534, 4.032, 16.493], [-3.275, 2.253, 18.64], [-5.8, 1.414, 18.622], [-0.764, 3.108, 18.618], [-5.146, 3.041, 18.745], [-0.041, 4.728, 18.805], [-2.584, 3.894, 18.395], [-4.445, -0.651, 18.594], [-7.052, -1.641, 18.623], [-1.914, 0.209, 18.622]]}}, {"contact_face": "(11-1)", "contact_strains_percent": [1.1, 0.1], "area_angstrom2": 65.6, "formula": "C67H25Si72V59", "electron_barrier_eV": 0.67, "hole_barrier_eV": 2.24, "interface_energy_J_per_m2": 1.42, "rough_electron_barrier_at_the_opposite_face_eV": 0.84, "k_mesh": [6, 2, 1], "largest_force_eV_per_angstrom": 0.119, "relaxation_settled": true, "thickest_mixed_layer_angstrom": 1.3, "contact_atoms": 84, "contact_atoms_over_3.6_angstrom_from_the_semiconductors": 45, "structure_from_the_learned_potential": {"lattice_angstrom": [[0.0, 5.329, 0.0], [-12.307, 0.0, 0.0], [-0.386, -1.761, 35.079]], "species": ["V", "V", "V", "V", "V", "V", "V", "V", "V", "V", "H", "H", "H", "H", "H", "V", "V", "V", "V", "V", "V", "V", "V", "V", "V", "Si", "Si", "Si", "Si", "Si", "Si", "Si", "Si", "C", "C", "C", "C", "C", "C", "C", "C", "Si", "Si", "Si", "Si", "Si", "Si", "Si", "Si", "C", "C", "C", "C", "C", "C", "C", "C", "Si", "Si", "Si", "Si", "Si", "Si", "Si", "Si", "C", "C", "C", "C", "C", "C", "C", "C", "Si", "Si", "Si", "Si", "Si", "Si", "Si", "Si", "C", "C", "C", "C", "C", "C", "C", "C", "Si", "Si", "Si", "Si", "Si", "Si", "Si", "Si", "C", "C", "C", "C", "C", "C", "C", "C", "Si", "Si", "Si", "Si", "Si", "Si", "Si", "Si", "C", "C", "C", "C", "C", "C", "C", "C", "Si", "Si", "Si", "Si", "Si", "Si", "Si", "Si", "C", "C", "C", "C", "C", "C", "C", "C", "Si", "Si", "Si", "Si", "Si", "Si", "Si", "Si", "C", "C", "C", "C", "C", "C", "C", "C", "Si", "Si", "Si", "Si", "Si", "Si", "Si", "Si", "V", "V", "V", "V", "C", "V", "V", "V", "V", "V", "H", "C", "C", "H", "H", "H", "V", "V", "V", "V", "V", "V", "V", "V", "V", "V", "H", "H", "H", "H", "H", "H", "V", "V", "V", "V", "V", "V", "V", "V", "V", "V", "H", "H", "H", "H", "H", "V", "V", "V", "V", "V", "V", "V", "V", "V", "V", "H", "H", "H", "H", "H"], "cartesian_positions_angstrom": [[-5.51, 4.59, -16.487], [-10.443, 2.415, -16.428], [-0.595, 1.402, -16.387], [-3.051, 0.341, -16.432], [-7.945, 3.535, -16.402], [-7.913, 0.977, -16.342], [-5.422, 2.064, -16.348], [-2.983, 3.171, -16.305], [-0.545, 4.175, -16.264], [-10.423, 5.204, -16.258], [-4.846, 0.392, -15.256], [-9.723, 3.566, -15.233], [-2.484, 1.65, -15.347], [-0.142, 2.01, -14.768], [-7.592, 4.265, -14.778], [-9.143, 1.852, -14.207], [-4.263, 4.087, -14.222], [-11.42, 3.346, -14.206], [-6.736, 2.778, -14.209], [-11.756, 0.501, -14.147], [-1.819, 4.912, -14.137], [-6.559, 0.266, -14.178], [-4.06, 1.6, -14.165], [-1.673, 2.448, -14.017], [-9.122, 4.75, -14.012], [-0.353, 3.875, -12.313], [-7.793, 0.991, -12.297], [-3.062, 3.425, -12.277], [-10.484, 0.928, -12.252], [-5.942, 3.769, -12.261], [-4.822, 0.559, -12.254], [-1.341, 0.941, -12.217], [-9.382, 3.321, -12.213], [-0.037, 3.601, -10.434], [-7.709, 0.898, -10.409], [-10.726, 0.894, -10.383], [-3.078, 3.534, -10.391], [-6.139, 3.552, -10.392], [-4.622, 0.849, -10.391], [-1.523, 0.905, -10.364], [-9.246, 3.518, -10.361], [-12.288, 1.808, -9.79], [-7.697, 4.438, -9.788], [-10.782, 4.445, -9.772], [-6.156, 1.766, -9.78], [-3.083, 1.765, -9.765], [-1.553, 4.451, -9.742], [-4.612, 4.42, -9.73], [-9.219, 1.766, -9.702], [-12.302, 1.791, -7.902], [-7.691, 4.434, -7.9], [-10.772, 4.439, -7.89], [-6.149, 1.772, -7.895], [-3.081, 1.771, -7.882], [-1.551, 4.449, -7.874], [-4.616, 4.432, -7.865], [-9.225, 1.772, -7.846], [-12.307, 0.007, -7.252], [-1.54, 2.669, -7.244], [-6.159, 5.326, -7.239], [-9.228, 5.319, -7.234], [-10.771, 2.667, -7.232], [-7.682, 2.662, -7.233], [-4.617, 2.658, -7.229], [-3.086, 5.329, -7.223], [-9.234, -0.007, -5.348], [-10.772, 2.661, -5.347], [-6.159, 5.331, -5.349], [-7.693, 2.665, -5.348], [-3.074, 5.333, -5.34], [-4.616, 2.665, -5.342], [0.001, -0.001, -5.363], [-1.536, 2.662, -5.354], [-10.772, 4.437, -4.715], [-0.002, 1.771, -4.716], [-7.693, 4.44, -4.714], [-9.23, 1.773, -4.716], [-4.617, 4.445, -4.716], [-6.156, 1.778, -4.715], [-1.536, 4.44, -4.717], [-3.076, 1.78, -4.714], [-10.768, 4.441, -2.831], [0.0, 1.776, -2.831], [-7.692, 4.441, -2.831], [-9.23, 1.776, -2.831], [-4.615, 4.441, -2.831], [-6.153, 1.776, -2.831], [-1.538, 4.441, -2.831], [-3.077, 1.776, -2.831], [0.0, 3.553, -2.204], [-1.538, 0.888, -2.204], [-9.23, 3.553, -2.204], [-10.768, 0.888, -2.204], [-6.153, 3.553, -2.204], [-7.692, 0.888, -2.204], [-3.077, 3.553, -2.204], [-4.615, 0.888, -2.204], [0.0, 3.553, -0.317], [-1.538, 0.888, -0.317], [-9.23, 3.553, -0.317], [-10.768, 0.888, -0.317], [-6.153, 3.553, -0.317], [-7.692, 0.888, -0.317], [-3.077, 3.553, -0.317], [-4.615, 0.888, -0.317], [-9.23, 0.0, 0.314], [-10.768, 2.664, 0.314], [-6.153, 5.329, 0.314], [-7.692, 2.664, 0.314], [-3.077, 5.329, 0.314], [-4.615, 2.664, 0.314], [0.0, 0.0, 0.314], [-1.538, 2.664, 0.314], [-9.23, 0.0, 2.206], [-10.768, 2.664, 2.206], [-6.153, 5.329, 2.206], [-7.692, 2.664, 2.206], [-3.077, 5.329, 2.206], [-4.615, 2.664, 2.206], [0.0, 0.0, 2.206], [-1.538, 2.664, 2.206], [0.0, 3.553, 2.831], [-1.538, 0.888, 2.831], [-9.23, 3.553, 2.831], [-10.768, 0.888, 2.831], [-6.153, 3.553, 2.831], [-7.692, 0.888, 2.831], [-3.077, 3.553, 2.831], [-4.615, 0.888, 2.831], [0.01, 3.547, 4.731], [-1.535, 0.88, 4.737], [-9.234, 3.565, 4.735], [-10.766, 0.898, 4.748], [-6.166, 3.559, 4.716], [-7.69, 0.906, 4.739], [-3.07, 3.538, 4.718], [-4.619, 0.899, 4.721], [-10.774, 4.447, 5.351], [-0.005, 1.777, 5.366], [-7.695, 4.458, 5.337], [-9.228, 1.796, 5.353], [-4.615, 4.437, 5.293], [-6.146, 1.796, 5.35], [-1.531, 4.426, 5.332], [-3.078, 1.759, 5.361], [-4.625, 4.43, 7.147], [-1.519, 4.41, 7.211], [-7.7, 4.482, 7.226], [-6.136, 1.805, 7.241], [-10.782, 4.463, 7.269], [-9.238, 1.823, 7.262], [-3.078, 1.73, 7.281], [-0.03, 1.786, 7.303], [-9.25, 0.04, 7.8], [-6.122, 0.024, 7.795], [-7.667, 2.701, 7.828], [-3.085, 5.217, 7.828], [-0.017, 0.003, 7.885], [-1.584, 2.666, 7.872], [-10.786, 2.691, 7.883], [-4.593, 2.699, 7.886], [-7.839, 4.508, 9.621], [-9.153, 1.808, 9.727], [-6.1, 1.866, 9.695], [-10.732, 4.509, 9.817], [-1.809, 2.721, 9.744], [-12.204, 1.837, 9.859], [-3.175, 1.259, 9.809], [-1.069, 4.519, 10.078], [-3.479, 3.891, 10.107], [-5.597, 4.589, 10.09], [-7.6, 0.924, 10.228], [-9.035, 3.52, 10.78], [-10.596, 0.929, 10.822], [-3.901, 0.084, 11.111], [-5.646, 3.044, 11.149], [-0.47, 2.31, 11.481], [-2.199, 2.549, 11.865], [-4.742, 1.562, 11.915], [-9.563, 4.984, 12.048], [-7.266, 3.286, 11.965], [-7.141, 0.606, 12.018], [-9.888, 2.343, 12.119], [-12.164, 3.709, 12.333], [-2.233, -0.01, 12.193], [-12.088, 0.944, 12.235], [-4.697, 4.242, 12.381], [-8.491, 2.777, 13.139], [-4.397, 2.526, 13.378], [-1.642, 3.562, 13.252], [-6.802, 1.234, 13.608], [-9.628, 0.966, 13.258], [-11.125, 4.934, 12.975], [-1.105, 1.936, 14.344], [-10.941, 3.075, 14.392], [-3.492, 0.875, 14.16], [-5.967, -0.2, 14.282], [-8.403, 4.126, 14.257], [-1.022, 4.743, 14.497], [-10.895, 0.512, 14.481], [-3.414, 3.645, 14.394], [-5.924, 2.58, 14.361], [-8.387, 1.513, 14.38], [-2.79, 1.973, 15.356], [-0.279, 3.106, 15.374], [-5.059, 1.114, 15.044], [-7.923, -0.035, 15.434], [-9.971, 4.37, 15.092], [-12.116, 1.353, 16.556], [-9.584, 2.422, 16.477], [-2.273, 0.276, 16.456], [-4.708, 4.498, 16.413], [-7.139, 3.462, 16.414], [-12.056, 4.148, 16.686], [-9.572, -0.138, 16.605], [-2.2, 3.068, 16.639], [-4.647, 1.95, 16.56], [-7.084, 0.924, 16.632], [-1.731, 1.168, 17.875], [-11.175, 2.667, 17.282], [-3.974, 0.346, 17.513], [-6.721, 4.409, 17.848], [-9.228, 3.227, 18.025]]}, "structure_relaxed_in_r2scan": {"lattice_angstrom": [[0.0, 5.329, 0.0], [-12.307, 0.0, 0.0], [-0.202, -1.755, 35.085]], "species": ["V", "V", "V", "V", "V", "V", "V", "V", "V", "V", "H", "H", "H", "H", "H", "V", "V", "V", "V", "V", "V", "V", "V", "V", "V", "Si", "Si", "Si", "Si", "Si", "Si", "Si", "Si", "C", "C", "C", "C", "C", "C", "C", "C", "Si", "Si", "Si", "Si", "Si", "Si", "Si", "Si", "C", "C", "C", "C", "C", "C", "C", "C", "Si", "Si", "Si", "Si", "Si", "Si", "Si", "Si", "C", "C", "C", "C", "C", "C", "C", "C", "Si", "Si", "Si", "Si", "Si", "Si", "Si", "Si", "C", "C", "C", "C", "C", "C", "C", "C", "Si", "Si", "Si", "Si", "Si", "Si", "Si", "Si", "C", "C", "C", "C", "C", "C", "C", "C", "Si", "Si", "Si", "Si", "Si", "Si", "Si", "Si", "C", "C", "C", "C", "C", "C", "C", "C", "Si", "Si", "Si", "Si", "Si", "Si", "Si", "Si", "C", "C", "C", "C", "C", "C", "C", "C", "Si", "Si", "Si", "Si", "Si", "Si", "Si", "Si", "C", "C", "C", "C", "C", "C", "C", "C", "Si", "Si", "Si", "Si", "Si", "Si", "Si", "Si", "V", "V", "V", "V", "C", "V", "V", "V", "V", "V", "H", "C", "C", "H", "H", "H", "V", "V", "V", "V", "V", "V", "V", "V", "V", "V", "H", "H", "H", "H", "H", "H", "V", "V", "V", "V", "V", "V", "V", "V", "V", "V", "H", "H", "H", "H", "H", "V", "V", "V", "V", "V", "V", "V", "V", "V", "V", "H", "H", "H", "H", "H"], "cartesian_positions_angstrom": [[-5.636, 4.595, -16.415], [-10.594, 2.422, -16.379], [-0.72, 1.398, -16.374], [-3.192, 0.346, -16.398], [-8.082, 3.525, -16.363], [-8.041, 0.99, -16.274], [-5.58, 2.075, -16.308], [-3.143, 3.192, -16.277], [-0.687, 4.199, -16.277], [-10.54, 5.227, -16.25], [-4.986, 0.432, -15.195], [-9.792, 3.64, -15.297], [-2.569, 1.655, -15.376], [-0.25, 2.031, -14.786], [-7.692, 4.328, -14.813], [-9.319, 1.86, -14.11], [-4.36, 4.125, -14.157], [-11.527, 3.339, -14.227], [-6.941, 2.804, -14.137], [-11.83, 0.527, -14.126], [-1.935, 4.958, -14.13], [-6.693, 0.291, -14.12], [-4.18, 1.66, -14.128], [-1.802, 2.436, -14.018], [-9.241, 4.768, -13.986], [-0.486, 3.875, -12.335], [-7.872, 0.976, -12.258], [-3.099, 3.46, -12.27], [-10.582, 0.926, -12.224], [-5.977, 3.73, -12.244], [-4.892, 0.537, -12.249], [-1.292, 0.977, -12.232], [-9.114, 3.329, -12.199], [-0.035, 3.599, -10.456], [-7.719, 0.893, -10.368], [-10.732, 0.905, -10.356], [-3.084, 3.544, -10.376], [-6.134, 3.552, -10.361], [-4.638, 0.847, -10.387], [-1.517, 0.906, -10.366], [-9.212, 3.517, -10.346], [-12.295, 1.811, -9.786], [-7.684, 4.44, -9.756], [-10.772, 4.442, -9.802], [-6.162, 1.766, -9.772], [-3.085, 1.766, -9.793], [-1.55, 4.454, -9.754], [-4.612, 4.424, -9.724], [-9.221, 1.769, -9.689], [-12.3, 1.786, -7.887], [-7.683, 4.438, -7.866], [-10.766, 4.435, -7.895], [-6.145, 1.772, -7.875], [-3.075, 1.768, -7.889], [-1.541, 4.444, -7.872], [-4.603, 4.436, -7.849], [-9.226, 1.775, -7.827], [-12.302, 0.0, -7.253], [-1.538, 2.665, -7.248], [-6.147, 5.327, -7.234], [-9.228, 5.322, -7.236], [-10.772, 2.668, -7.234], [-7.68, 2.661, -7.23], [-4.606, 2.658, -7.238], [-3.072, 5.331, -7.23], [-9.226, -0.006, -5.343], [-10.766, 2.665, -5.342], [-6.151, 5.328, -5.342], [-7.682, 2.663, -5.341], [-3.07, 5.331, -5.338], [-4.611, 2.66, -5.343], [0.01, 0.0, -5.352], [-1.532, 2.663, -5.349], [-10.763, 4.439, -4.718], [0.004, 1.774, -4.721], [-7.688, 4.438, -4.716], [-9.225, 1.775, -4.721], [-4.611, 4.44, -4.72], [-6.148, 1.774, -4.716], [-1.532, 4.441, -4.723], [-3.071, 1.777, -4.718], [-10.768, 4.441, -2.831], [0.0, 1.776, -2.831], [-7.692, 4.441, -2.831], [-9.23, 1.776, -2.831], [-4.615, 4.441, -2.831], [-6.153, 1.776, -2.831], [-1.538, 4.441, -2.831], [-3.077, 1.776, -2.831], [0.0, 3.553, -2.204], [-1.538, 0.888, -2.204], [-9.23, 3.553, -2.204], [-10.768, 0.888, -2.204], [-6.153, 3.553, -2.204], [-7.692, 0.888, -2.204], [-3.077, 3.553, -2.204], [-4.615, 0.888, -2.204], [0.0, 3.553, -0.317], [-1.538, 0.888, -0.317], [-9.23, 3.553, -0.317], [-10.768, 0.888, -0.317], [-6.153, 3.553, -0.317], [-7.692, 0.888, -0.317], [-3.077, 3.553, -0.317], [-4.615, 0.888, -0.317], [-9.23, 0.0, 0.314], [-10.768, 2.664, 0.314], [-6.153, 5.329, 0.314], [-7.692, 2.664, 0.314], [-3.077, 5.329, 0.314], [-4.615, 2.664, 0.314], [0.0, 0.0, 0.314], [-1.538, 2.664, 0.314], [-9.23, 0.0, 2.206], [-10.768, 2.664, 2.206], [-6.153, 5.329, 2.206], [-7.692, 2.664, 2.206], [-3.077, 5.329, 2.206], [-4.615, 2.664, 2.206], [0.0, 0.0, 2.206], [-1.538, 2.664, 2.206], [0.0, 3.553, 2.831], [-1.538, 0.888, 2.831], [-9.23, 3.553, 2.831], [-10.768, 0.888, 2.831], [-6.153, 3.553, 2.831], [-7.692, 0.888, 2.831], [-3.077, 3.553, 2.831], [-4.615, 0.888, 2.831], [0.006, 3.546, 4.717], [-1.534, 0.881, 4.73], [-9.23, 3.564, 4.723], [-10.769, 0.896, 4.737], [-6.166, 3.558, 4.709], [-7.689, 0.905, 4.731], [-3.069, 3.538, 4.714], [-4.613, 0.896, 4.716], [-10.775, 4.443, 5.343], [-0.006, 1.778, 5.373], [-7.696, 4.459, 5.348], [-9.23, 1.794, 5.355], [-4.616, 4.434, 5.299], [-6.143, 1.794, 5.358], [-1.529, 4.428, 5.341], [-3.075, 1.759, 5.368], [-4.617, 4.424, 7.135], [-1.531, 4.407, 7.211], [-7.7, 4.496, 7.226], [-6.137, 1.813, 7.255], [-10.792, 4.46, 7.223], [-9.235, 1.82, 7.247], [-3.073, 1.738, 7.27], [-0.023, 1.785, 7.293], [-9.27, 0.034, 7.814], [-6.102, 0.018, 7.838], [-7.669, 2.714, 7.848], [-3.09, 5.228, 7.85], [-0.018, -0.007, 7.911], [-1.578, 2.669, 7.908], [-10.786, 2.696, 7.894], [-4.582, 2.702, 7.914], [-7.852, 4.485, 9.631], [-9.211, 1.822, 9.692], [-6.096, 1.918, 9.733], [-10.695, 4.513, 9.851], [-1.794, 2.753, 9.8], [-12.222, 1.809, 9.881], [-3.102, 1.232, 9.885], [-0.969, 4.525, 10.155], [-3.497, 3.906, 10.123], [-5.594, 4.679, 10.147], [-7.629, 0.934, 10.238], [-9.005, 3.464, 10.834], [-10.565, 0.915, 10.882], [-3.84, 0.112, 11.181], [-5.536, 3.077, 11.169], [-0.44, 2.309, 11.485], [-2.142, 2.643, 11.968], [-4.688, 1.582, 11.959], [-9.544, 4.928, 12.097], [-7.201, 3.282, 11.996], [-7.111, 0.594, 12.016], [-9.77, 2.262, 12.185], [-12.09, 3.733, 12.268], [-2.162, 0.066, 12.217], [-12.051, 0.984, 12.318], [-4.617, 4.249, 12.403], [-8.4, 2.761, 13.205], [-4.278, 2.536, 13.413], [-1.73, 3.485, 13.489], [-6.739, 1.246, 13.625], [-9.474, 0.865, 13.337], [-11.096, 4.889, 13.097], [-1.018, 1.97, 14.359], [-10.872, 3.089, 14.367], [-3.45, 0.892, 14.22], [-5.921, -0.203, 14.304], [-8.336, 4.131, 14.319], [-0.942, 4.781, 14.468], [-10.812, 0.519, 14.532], [-3.359, 3.702, 14.429], [-5.858, 2.601, 14.386], [-8.312, 1.525, 14.446], [-2.705, 1.966, 15.421], [-0.182, 3.206, 15.284], [-5.055, 1.076, 15.173], [-8.018, -0.02, 15.575], [-9.936, 4.299, 15.226], [-12.052, 1.363, 16.55], [-9.546, 2.428, 16.511], [-2.18, 0.32, 16.475], [-4.67, 4.542, 16.473], [-7.093, 3.47, 16.48], [-12.007, 4.166, 16.679], [-9.524, -0.113, 16.675], [-2.132, 3.12, 16.659], [-4.6, 2.014, 16.611], [-7.02, 0.939, 16.65], [-1.726, 1.144, 17.967], [-11.166, 2.674, 17.329], [-3.814, 0.473, 17.395], [-6.646, 4.367, 17.929], [-9.113, 3.26, 18.005]]}}, {"contact_face": "(111)", "contact_strains_percent": [4.6, -0.3], "area_angstrom2": 57.4, "formula": "C60H27Si63V56", "electron_barrier_eV": 0.62, "hole_barrier_eV": 2.29, "interface_energy_J_per_m2": 1.36, "rough_electron_barrier_at_the_opposite_face_eV": 1.03, "k_mesh": [6, 4, 1], "largest_force_eV_per_angstrom": 0.094, "relaxation_settled": true, "thickest_mixed_layer_angstrom": 1.4, "contact_atoms": 83, "contact_atoms_over_3.6_angstrom_from_the_semiconductors": 48, "structure_from_the_learned_potential": {"lattice_angstrom": [[0.0, 5.329, 0.0], [-10.768, -2.664, 0.0], [-4.278, -2.04, 36.579]], "species": ["V", "H", "V", "V", "V", "V", "V", "V", "V", "H", "H", "H", "H", "H", "H", "V", "V", "V", "V", "V", "V", "V", "V", "Si", "Si", "Si", "Si", "Si", "Si", "Si", "C", "C", "C", "C", "C", "C", "C", "Si", "Si", "Si", "Si", "Si", "Si", "Si", "C", "C", "C", "C", "C", "C", "C", "Si", "Si", "Si", "Si", "Si", "Si", "Si", "C", "C", "C", "C", "C", "C", "C", "Si", "Si", "Si", "Si", "Si", "Si", "Si", "C", "C", "C", "C", "C", "C", "C", "Si", "Si", "Si", "Si", "Si", "Si", "Si", "C", "C", "C", "C", "C", "C", "C", "Si", "Si", "Si", "Si", "Si", "Si", "Si", "C", "C", "C", "C", "C", "C", "C", "Si", "Si", "Si", "Si", "Si", "Si", "Si", "C", "C", "C", "C", "C", "C", "C", "Si", "Si", "Si", "Si", "Si", "Si", "Si", "C", "C", "C", "C", "C", "C", "C", "Si", "Si", "Si", "Si", "Si", "Si", "Si", "V", "V", "V", "C", "C", "C", "V", "V", "V", "V", "V", "H", "H", "C", "V", "V", "V", "V", "V", "V", "V", "V", "H", "H", "H", "H", "V", "V", "V", "V", "H", "H", "H", "H", "V", "V", "V", "V", "H", "H", "V", "V", "V", "V", "H", "H", "H", "H", "V", "V", "V", "V", "V", "V", "V", "V", "H", "H", "H", "H", "V", "V", "V", "V"], "cartesian_positions_angstrom": [[-10.345, -0.157, -13.749], [-0.786, 1.182, -13.739], [-7.651, -0.859, -13.711], [-10.383, 2.4, -13.722], [-7.783, 1.745, -13.693], [-4.95, 4.011, -13.662], [-2.28, 3.251, -13.667], [-5.114, 1.175, -13.659], [-2.429, 0.433, -13.653], [-6.406, 2.923, -13.571], [-3.894, 2.5, -13.535], [-9.09, -0.773, -12.67], [-10.683, -2.536, -12.009], [-2.139, 2.816, -11.909], [-7.721, 1.826, -11.87], [-3.875, 2.341, -11.592], [-0.803, 3.96, -11.608], [-1.143, 1.351, -11.601], [-3.66, -0.276, -11.574], [-6.35, 0.264, -11.579], [-6.336, 3.006, -11.564], [-9.012, 0.589, -11.563], [-9.029, -2.046, -11.476], [-10.503, -0.647, -9.815], [-7.668, -0.866, -9.815], [-4.939, -1.137, -9.787], [-5.624, 1.61, -9.736], [-1.759, 4.765, -9.682], [-9.662, 1.843, -9.679], [-2.912, 1.482, -9.662], [-10.733, -0.839, -7.91], [-7.692, -0.879, -7.913], [-4.656, -0.942, -7.884], [-6.086, 1.729, -7.885], [-9.275, 1.799, -7.849], [-1.577, 4.473, -7.824], [-3.048, 1.758, -7.805], [-7.675, 2.658, -7.314], [-1.515, 2.682, -7.246], [-6.158, -0.029, -7.232], [-9.219, 0.016, -7.232], [-0.024, 0.049, -7.222], [-3.119, -0.02, -7.205], [-4.596, 2.643, -7.202], [-9.223, 0.003, -5.349], [-6.158, -0.009, -5.348], [-7.684, 2.659, -5.394], [-3.098, -0.009, -5.33], [-4.612, 2.659, -5.33], [-0.008, 0.018, -5.342], [-1.529, 2.669, -5.352], [0.004, 1.788, -4.709], [-7.691, -0.897, -4.722], [-9.225, 1.784, -4.727], [-4.624, -0.895, -4.702], [-6.157, 1.77, -4.72], [-1.543, 4.444, -4.713], [-3.071, 1.774, -4.712], [0.0, 1.776, -2.831], [-7.692, -0.888, -2.831], [-9.23, 1.776, -2.831], [-4.615, -0.888, -2.831], [-6.153, 1.776, -2.831], [-1.538, 4.441, -2.831], [-3.077, 1.776, -2.831], [-1.538, 0.888, -2.204], [-9.23, -1.776, -2.204], [0.0, 3.553, -2.204], [-6.153, 3.553, -2.204], [-7.692, 0.888, -2.204], [-3.077, 3.553, -2.204], [-4.615, 0.888, -2.204], [-1.538, 0.888, -0.317], [-9.23, -1.776, -0.317], [0.0, 3.553, -0.317], [-6.153, 3.553, -0.317], [-7.692, 0.888, -0.317], [-3.077, 3.553, -0.317], [-4.615, 0.888, -0.317], [-9.23, 0.0, 0.314], [-6.153, 0.0, 0.314], [-7.692, 2.664, 0.314], [-3.077, 0.0, 0.314], [-4.615, 2.664, 0.314], [0.0, 0.0, 0.314], [-1.538, 2.664, 0.314], [-9.23, 0.0, 2.206], [-6.153, 0.0, 2.206], [-7.692, 2.664, 2.206], [-3.077, 0.0, 2.206], [-4.615, 2.664, 2.206], [0.0, 0.0, 2.206], [-1.538, 2.664, 2.206], [-1.538, 0.888, 2.831], [-9.23, -1.776, 2.831], [0.0, 3.553, 2.831], [-6.153, 3.553, 2.831], [-7.692, 0.888, 2.831], [-3.077, 3.553, 2.831], [-4.615, 0.888, 2.831], [-1.538, 0.89, 4.726], [-9.231, -1.774, 4.724], [0.003, 3.557, 4.727], [-6.154, 3.553, 4.723], [-7.694, 0.887, 4.726], [-3.072, 3.552, 4.727], [-4.618, 0.889, 4.727], [0.0, 1.781, 5.344], [-7.693, -0.891, 5.346], [-9.226, 1.783, 5.348], [-4.614, -0.892, 5.338], [-6.161, 1.777, 5.343], [-1.532, 4.443, 5.344], [-3.078, 1.774, 5.343], [-4.61, -0.901, 7.235], [-6.167, 1.773, 7.242], [-3.082, 1.769, 7.248], [-7.692, -0.889, 7.246], [-1.524, 4.446, 7.248], [-10.771, -0.873, 7.245], [-9.224, 1.795, 7.252], [-3.075, -0.018, 7.847], [-4.635, 2.65, 7.848], [-6.15, -0.007, 7.848], [-1.545, 2.67, 7.858], [-9.225, 0.017, 7.855], [-10.752, -2.641, 7.87], [-7.689, 2.674, 7.895], [-6.137, -0.027, 9.729], [-9.223, 0.035, 9.736], [-3.063, -0.049, 9.759], [-4.669, 2.615, 9.759], [-1.568, 2.684, 9.776], [-10.733, -2.623, 9.794], [-7.681, 2.67, 9.847], [-3.129, 1.731, 10.279], [-1.484, 4.473, 10.353], [-4.615, -0.949, 10.382], [-10.764, -0.808, 10.402], [-6.176, 1.695, 10.417], [-7.676, -0.838, 10.434], [-9.214, 1.779, 10.436], [-2.002, 2.671, 12.206], [-3.081, -0.0, 12.224], [-4.51, 2.38, 12.351], [-1.267, 4.502, 12.274], [-6.292, 1.478, 12.359], [-9.148, 1.854, 12.351], [-7.568, 3.002, 12.564], [-10.651, -2.128, 12.571], [-5.453, -0.305, 12.661], [-7.892, 0.269, 12.8], [-10.553, 0.526, 12.778], [-9.301, -0.869, 12.887], [-5.317, 3.446, 13.528], [-2.789, 1.549, 13.575], [-1.335, 5.016, 14.407], [-3.736, 3.271, 14.547], [-6.458, 1.37, 14.625], [-9.364, 1.8, 14.638], [-9.264, -0.972, 14.7], [-1.24, 2.303, 14.718], [-6.451, -1.271, 14.784], [-3.899, 0.552, 14.802], [-8.016, 0.405, 14.712], [-7.879, 2.896, 14.787], [-4.867, 2.017, 15.157], [-10.592, -0.556, 15.702], [-5.251, -0.488, 16.805], [-8.02, 0.189, 16.804], [-10.712, 0.793, 16.801], [-2.506, 4.097, 16.668], [-6.789, 1.5, 16.483], [-9.259, 1.786, 16.54], [-1.351, 0.022, 17.092], [-4.033, 0.771, 16.746], [-7.929, 2.933, 16.75], [-10.555, -1.901, 16.775], [-2.398, 1.476, 16.81], [-5.185, 2.194, 16.878], [-3.553, 2.789, 17.182], [-6.328, 3.519, 17.19], [-3.956, 0.327, 18.851], [-6.677, 1.086, 18.879], [-9.37, 1.785, 18.855], [-1.27, -0.27, 18.871], [-5.415, 2.4, 18.884], [-8.062, 3.015, 18.791], [-10.587, -1.888, 18.787], [-2.462, 1.359, 18.835], [-6.527, -1.419, 18.924], [-9.19, -0.759, 18.856], [-1.069, 2.529, 18.835], [-3.772, 3.169, 18.906], [-2.636, 1.37, 20.861], [-5.335, 2.018, 20.874], [-8.009, 2.773, 20.9], [-10.706, -1.904, 20.88], [-3.801, 2.968, 20.852], [-6.791, -1.242, 20.884], [-9.423, -0.647, 20.937], [-1.137, 2.369, 20.932], [-5.166, -0.5, 20.899], [-7.871, 0.248, 20.898], [-10.547, 0.89, 20.876], [-2.446, 4.153, 20.873]]}, "structure_relaxed_in_r2scan": {"lattice_angstrom": [[0.0, 5.329, 0.0], [-10.768, -2.664, 0.0], [-4.269, -2.005, 36.542]], "species": ["V", "H", "V", "V", "V", "V", "V", "V", "V", "H", "H", "H", "H", "H", "H", "V", "V", "V", "V", "V", "V", "V", "V", "Si", "Si", "Si", "Si", "Si", "Si", "Si", "C", "C", "C", "C", "C", "C", "C", "Si", "Si", "Si", "Si", "Si", "Si", "Si", "C", "C", "C", "C", "C", "C", "C", "Si", "Si", "Si", "Si", "Si", "Si", "Si", "C", "C", "C", "C", "C", "C", "C", "Si", "Si", "Si", "Si", "Si", "Si", "Si", "C", "C", "C", "C", "C", "C", "C", "Si", "Si", "Si", "Si", "Si", "Si", "Si", "C", "C", "C", "C", "C", "C", "C", "Si", "Si", "Si", "Si", "Si", "Si", "Si", "C", "C", "C", "C", "C", "C", "C", "Si", "Si", "Si", "Si", "Si", "Si", "Si", "C", "C", "C", "C", "C", "C", "C", "Si", "Si", "Si", "Si", "Si", "Si", "Si", "C", "C", "C", "C", "C", "C", "C", "Si", "Si", "Si", "Si", "Si", "Si", "Si", "V", "V", "V", "C", "C", "C", "V", "V", "V", "V", "V", "H", "H", "C", "V", "V", "V", "V", "V", "V", "V", "V", "H", "H", "H", "H", "V", "V", "V", "V", "H", "H", "H", "H", "V", "V", "V", "V", "H", "H", "V", "V", "V", "V", "H", "H", "H", "H", "V", "V", "V", "V", "V", "V", "V", "V", "H", "H", "H", "H", "V", "V", "V", "V"], "cartesian_positions_angstrom": [[-10.354, -0.153, -13.737], [-0.802, 1.197, -13.814], [-7.638, -0.878, -13.721], [-10.404, 2.391, -13.712], [-7.8, 1.718, -13.692], [-4.962, 3.976, -13.653], [-2.273, 3.262, -13.674], [-5.104, 1.14, -13.64], [-2.445, 0.441, -13.623], [-6.369, 2.83, -13.663], [-3.853, 2.437, -13.556], [-9.084, -0.793, -12.696], [-10.685, -2.54, -12.005], [-2.116, 2.793, -11.952], [-7.746, 1.824, -11.851], [-3.856, 2.402, -11.543], [-0.774, 3.925, -11.584], [-1.147, 1.343, -11.541], [-3.635, -0.257, -11.54], [-6.362, 0.257, -11.562], [-6.36, 3.013, -11.552], [-9.021, 0.567, -11.538], [-9.02, -2.047, -11.481], [-10.493, -0.647, -9.805], [-7.689, -0.861, -9.818], [-4.937, -1.139, -9.788], [-5.639, 1.609, -9.744], [-1.81, 4.73, -9.698], [-9.627, 1.846, -9.676], [-2.876, 1.502, -9.661], [-10.73, -0.836, -7.896], [-7.692, -0.875, -7.905], [-4.656, -0.941, -7.88], [-6.084, 1.735, -7.886], [-9.276, 1.8, -7.842], [-1.581, 4.465, -7.834], [-3.042, 1.752, -7.804], [-7.674, 2.664, -7.319], [-1.514, 2.678, -7.247], [-6.157, -0.027, -7.24], [-9.216, 0.015, -7.231], [-0.027, 0.048, -7.23], [-3.115, -0.022, -7.209], [-4.593, 2.644, -7.211], [-9.222, -0.001, -5.339], [-6.156, -0.006, -5.344], [-7.684, 2.659, -5.387], [-3.098, -0.009, -5.323], [-4.607, 2.66, -5.326], [-0.008, 0.017, -5.338], [-1.527, 2.673, -5.345], [0.002, 1.786, -4.714], [-7.687, -0.896, -4.727], [-9.225, 1.78, -4.732], [-4.624, -0.894, -4.708], [-6.155, 1.772, -4.726], [-1.544, 4.445, -4.717], [-3.07, 1.775, -4.717], [0.0, 1.776, -2.831], [-7.692, -0.888, -2.831], [-9.23, 1.776, -2.831], [-4.615, -0.888, -2.831], [-6.153, 1.776, -2.831], [-1.538, 4.441, -2.831], [-3.077, 1.776, -2.831], [-1.538, 0.888, -2.204], [-9.23, -1.776, -2.204], [0.0, 3.553, -2.204], [-6.153, 3.553, -2.204], [-7.692, 0.888, -2.204], [-3.077, 3.553, -2.204], [-4.615, 0.888, -2.204], [-1.538, 0.888, -0.317], [-9.23, -1.776, -0.317], [0.0, 3.553, -0.317], [-6.153, 3.553, -0.317], [-7.692, 0.888, -0.317], [-3.077, 3.553, -0.317], [-4.615, 0.888, -0.317], [-9.23, 0.0, 0.314], [-6.153, 0.0, 0.314], [-7.692, 2.664, 0.314], [-3.077, 0.0, 0.314], [-4.615, 2.664, 0.314], [0.0, 0.0, 0.314], [-1.538, 2.664, 0.314], [-9.23, 0.0, 2.206], [-6.153, 0.0, 2.206], [-7.692, 2.664, 2.206], [-3.077, 0.0, 2.206], [-4.615, 2.664, 2.206], [0.0, 0.0, 2.206], [-1.538, 2.664, 2.206], [-1.538, 0.888, 2.831], [-9.23, -1.776, 2.831], [0.0, 3.553, 2.831], [-6.153, 3.553, 2.831], [-7.692, 0.888, 2.831], [-3.077, 3.553, 2.831], [-4.615, 0.888, 2.831], [-1.536, 0.891, 4.721], [-9.231, -1.777, 4.72], [0.002, 3.553, 4.724], [-6.156, 3.555, 4.717], [-7.695, 0.887, 4.72], [-3.073, 3.551, 4.722], [-4.618, 0.888, 4.722], [0.002, 1.778, 5.35], [-7.696, -0.89, 5.349], [-9.228, 1.78, 5.354], [-4.614, -0.891, 5.34], [-6.161, 1.779, 5.341], [-1.533, 4.445, 5.346], [-3.078, 1.774, 5.345], [-4.613, -0.893, 7.227], [-6.166, 1.776, 7.225], [-3.086, 1.77, 7.241], [-7.693, -0.89, 7.237], [-1.529, 4.443, 7.241], [-10.772, -0.878, 7.242], [-9.223, 1.787, 7.247], [-3.074, -0.016, 7.86], [-4.639, 2.657, 7.851], [-6.152, -0.002, 7.854], [-1.547, 2.668, 7.863], [-9.228, 0.011, 7.873], [-10.752, -2.649, 7.872], [-7.688, 2.673, 7.896], [-6.14, -0.019, 9.717], [-9.233, 0.023, 9.75], [-3.058, -0.042, 9.755], [-4.674, 2.627, 9.742], [-1.569, 2.688, 9.76], [-10.729, -2.636, 9.779], [-7.68, 2.667, 9.819], [-3.138, 1.746, 10.285], [-1.478, 4.474, 10.367], [-4.623, -0.936, 10.42], [-10.777, -0.825, 10.422], [-6.18, 1.701, 10.426], [-7.666, -0.847, 10.45], [-9.201, 1.775, 10.448], [-2.004, 2.628, 12.2], [-3.027, 0.084, 12.224], [-4.537, 2.427, 12.411], [-1.286, 4.465, 12.316], [-6.267, 1.443, 12.373], [-9.138, 1.826, 12.357], [-7.555, 2.995, 12.679], [-10.649, -2.129, 12.598], [-5.346, -0.306, 12.725], [-7.829, 0.263, 12.749], [-10.576, 0.531, 12.792], [-9.296, -0.872, 12.857], [-5.262, 3.513, 13.618], [-2.763, 1.56, 13.604], [-1.286, 5.059, 14.445], [-3.737, 3.261, 14.609], [-6.485, 1.322, 14.649], [-9.333, 1.72, 14.612], [-9.291, -1.037, 14.678], [-1.215, 2.361, 14.721], [-6.491, -1.297, 14.803], [-3.889, 0.545, 14.803], [-7.93, 0.204, 14.799], [-7.87, 2.823, 14.711], [-4.914, 2.025, 15.126], [-10.568, -0.532, 15.709], [-5.242, -0.473, 16.815], [-8.011, 0.088, 16.802], [-10.684, 0.815, 16.818], [-2.504, 4.146, 16.686], [-6.743, 1.365, 16.646], [-9.123, 1.528, 16.436], [-1.368, 0.081, 17.084], [-4.001, 0.765, 16.81], [-7.981, 2.822, 16.775], [-10.562, -1.88, 16.796], [-2.402, 1.545, 16.802], [-5.191, 2.227, 16.843], [-3.578, 2.856, 17.163], [-6.419, 3.589, 17.033], [-3.973, 0.399, 18.848], [-6.698, 1.089, 18.845], [-9.371, 1.76, 18.844], [-1.283, -0.254, 18.863], [-5.339, 2.3, 18.844], [-8.021, 2.94, 18.801], [-10.606, -1.87, 18.813], [-2.507, 1.456, 18.843], [-6.507, -1.425, 18.868], [-9.191, -0.775, 18.844], [-1.078, 2.56, 18.835], [-3.779, 3.233, 18.89], [-2.634, 1.392, 20.847], [-5.347, 2.089, 20.851], [-8.036, 2.789, 20.861], [-10.707, -1.924, 20.847], [-3.779, 2.965, 20.838], [-6.492, -1.638, 20.813], [-9.356, -0.741, 20.896], [-1.096, 2.316, 20.883], [-5.188, -0.424, 20.859], [-7.87, 0.26, 20.873], [-10.552, 0.88, 20.861], [-2.466, 4.19, 20.862]]}}, {"contact_face": "(111)", "contact_strains_percent": [4.5, -0.2], "area_angstrom2": 57.4, "formula": "C65H27Si70V56", "electron_barrier_eV": 0.85, "hole_barrier_eV": 2.06, "interface_energy_J_per_m2": 1.55, "rough_electron_barrier_at_the_opposite_face_eV": 0.98, "k_mesh": [6, 4, 1], "largest_force_eV_per_angstrom": 0.072, "relaxation_settled": true, "thickest_mixed_layer_angstrom": 1.4, "contact_atoms": 83, "contact_atoms_over_3.6_angstrom_from_the_semiconductors": 50, "structure_from_the_learned_potential": {"lattice_angstrom": [[0.0, 5.329, 0.0], [-10.768, -2.664, 0.0], [-4.322, -1.057, 38.995]], "species": ["H", "H", "V", "V", "V", "V", "V", "H", "V", "V", "V", "H", "H", "H", "H", "V", "V", "V", "V", "V", "V", "V", "V", "Si", "Si", "Si", "Si", "Si", "Si", "Si", "C", "C", "C", "C", "C", "C", "C", "Si", "Si", "Si", "Si", "Si", "Si", "Si", "C", "C", "C", "C", "C", "C", "C", "Si", "Si", "Si", "Si", "Si", "Si", "Si", "C", "C", "C", "C", "C", "C", "C", "Si", "Si", "Si", "Si", "Si", "Si", "Si", "C", "C", "C", "C", "C", "C", "C", "Si", "Si", "Si", "Si", "Si", "Si", "Si", "C", "C", "C", "C", "C", "C", "C", "Si", "Si", "Si", "Si", "Si", "Si", "Si", "C", "C", "C", "C", "C", "C", "C", "Si", "Si", "Si", "Si", "Si", "Si", "Si", "C", "C", "C", "C", "C", "C", "C", "Si", "Si", "Si", "Si", "Si", "Si", "Si", "C", "C", "C", "C", "C", "C", "C", "Si", "Si", "Si", "Si", "Si", "Si", "Si", "C", "C", "C", "C", "C", "C", "C", "Si", "Si", "Si", "Si", "Si", "Si", "Si", "V", "V", "V", "V", "V", "V", "V", "C", "H", "V", "H", "C", "H", "V", "V", "V", "V", "V", "V", "V", "H", "V", "H", "H", "H", "V", "V", "V", "V", "H", "H", "H", "H", "V", "V", "V", "V", "H", "V", "V", "V", "V", "H", "H", "H", "H", "V", "V", "V", "V", "V", "V", "V", "V", "H", "H", "H", "H", "V", "V", "V", "V"], "cartesian_positions_angstrom": [[-9.803, 2.5, -18.469], [-3.365, 2.433, -16.192], [-4.703, 3.634, -16.206], [-4.734, 1.057, -16.214], [-10.02, -0.508, -16.169], [-1.887, 1.348, -16.178], [-7.372, 0.351, -16.213], [-3.285, -0.094, -16.139], [-7.336, 2.923, -16.184], [-1.866, 4.051, -16.151], [-10.012, 2.158, -16.091], [-5.78, -0.343, -15.845], [-8.762, 0.112, -15.121], [-0.506, 1.578, -15.082], [-4.618, 3.611, -14.362], [-0.781, 3.002, -14.075], [-3.311, 2.341, -14.092], [-5.99, 2.049, -14.088], [-3.264, -0.256, -14.076], [-8.457, -1.297, -14.097], [-5.984, -0.541, -14.048], [-0.503, 0.189, -13.993], [-8.682, 1.504, -14.025], [-4.619, 0.916, -12.348], [-1.87, 1.127, -12.315], [-7.366, 0.632, -12.277], [-2.563, 3.678, -12.257], [-6.706, 3.378, -12.241], [-10.509, 1.134, -12.174], [-9.468, -2.054, -12.166], [-4.615, 0.901, -10.442], [-1.582, 0.941, -10.417], [-3.018, 3.586, -10.411], [-6.225, 3.503, -10.396], [-7.651, 0.828, -10.382], [-10.726, 0.908, -10.327], [-9.268, -1.802, -10.314], [-4.626, -0.893, -9.858], [-3.092, 1.806, -9.765], [-1.515, 4.488, -9.747], [-6.148, 1.746, -9.749], [-0.029, 1.787, -9.749], [-9.189, 1.752, -9.713], [-7.715, -0.918, -9.714], [-4.62, -0.893, -7.938], [-3.088, 1.789, -7.887], [-1.533, 4.458, -7.874], [-6.148, 1.767, -7.873], [-0.013, 1.778, -7.869], [-9.211, 1.763, -7.844], [-7.699, -0.902, -7.848], [-3.088, 0.005, -7.258], [-6.148, -0.01, -7.244], [-4.619, 2.672, -7.247], [-1.547, 2.672, -7.236], [-10.762, -2.662, -7.226], [-7.682, 2.653, -7.214], [-9.235, -0.01, -7.215], [-9.233, -0.004, -5.333], [-6.15, -0.002, -5.352], [-7.689, 2.661, -5.333], [-3.083, 0.002, -5.361], [-4.617, 2.67, -5.354], [-0.0, -0.0, -5.34], [-1.542, 2.667, -5.348], [-0.004, 1.776, -4.714], [-7.689, -0.889, -4.714], [-9.23, 1.775, -4.712], [-4.615, -0.887, -4.718], [-6.15, 1.775, -4.717], [-1.543, 4.443, -4.72], [-3.081, 1.778, -4.722], [0.0, 1.776, -2.831], [-7.692, -0.888, -2.831], [-9.23, 1.776, -2.831], [-4.615, -0.888, -2.831], [-6.153, 1.776, -2.831], [-1.538, 4.441, -2.831], [-3.077, 1.776, -2.831], [-1.538, 0.888, -2.204], [-9.23, -1.776, -2.204], [0.0, 3.553, -2.204], [-6.153, 3.553, -2.204], [-7.692, 0.888, -2.204], [-3.077, 3.553, -2.204], [-4.615, 0.888, -2.204], [-1.538, 0.888, -0.317], [-9.23, -1.776, -0.317], [0.0, 3.553, -0.317], [-6.153, 3.553, -0.317], [-7.692, 0.888, -0.317], [-3.077, 3.553, -0.317], [-4.615, 0.888, -0.317], [-9.23, 0.0, 0.314], [-6.153, 0.0, 0.314], [-7.692, 2.664, 0.314], [-3.077, 0.0, 0.314], [-4.615, 2.664, 0.314], [0.0, 0.0, 0.314], [-1.538, 2.664, 0.314], [-9.23, 0.0, 2.206], [-6.153, 0.0, 2.206], [-7.692, 2.664, 2.206], [-3.077, 0.0, 2.206], [-4.615, 2.664, 2.206], [0.0, 0.0, 2.206], [-1.538, 2.664, 2.206], [-1.538, 0.888, 2.831], [-9.23, -1.776, 2.831], [0.0, 3.553, 2.831], [-6.153, 3.553, 2.831], [-7.692, 0.888, 2.831], [-3.077, 3.553, 2.831], [-4.615, 0.888, 2.831], [-1.537, 0.892, 4.72], [-9.228, -1.773, 4.724], [0.003, 3.555, 4.722], [-6.156, 3.55, 4.728], [-7.693, 0.887, 4.727], [-3.075, 3.555, 4.722], [-4.618, 0.886, 4.724], [0.002, 1.779, 5.342], [-7.692, -0.888, 5.354], [-9.228, 1.782, 5.347], [-4.617, -0.892, 5.344], [-6.157, 1.772, 5.351], [-1.533, 4.445, 5.336], [-3.08, 1.776, 5.335], [-1.528, 4.45, 7.23], [-3.084, 1.777, 7.228], [-0.004, 1.787, 7.24], [-4.608, -0.898, 7.244], [-9.228, 1.792, 7.245], [-6.156, 1.764, 7.253], [-7.695, -0.888, 7.26], [-1.552, 2.675, 7.836], [-3.066, 0.001, 7.84], [-10.762, -2.65, 7.863], [-4.622, 2.652, 7.859], [-9.236, 0.02, 7.867], [-6.149, -0.018, 7.881], [-7.687, 2.664, 7.887], [-1.583, 2.677, 9.731], [-3.042, -0.01, 9.733], [-9.252, 0.044, 9.761], [-10.76, -2.629, 9.78], [-4.628, 2.636, 9.776], [-6.141, -0.048, 9.789], [-7.674, 2.668, 9.799], [-0.042, 1.83, 10.313], [-4.552, -0.921, 10.344], [-3.093, 1.748, 10.356], [-1.512, 4.439, 10.374], [-9.216, 1.815, 10.41], [-6.148, 1.722, 10.397], [-7.734, -0.868, 10.477], [-10.745, -2.471, 12.215], [-2.96, -0.015, 12.248], [-1.792, 2.778, 12.266], [-10.057, 0.29, 12.389], [-4.552, 2.564, 12.33], [-5.557, -0.071, 12.377], [-7.458, 1.832, 12.604], [-6.281, 3.419, 12.498], [-1.533, 1.032, 12.788], [-7.923, -0.986, 12.915], [-8.575, 0.631, 13.267], [-9.881, -1.302, 13.546], [-10.289, 1.7, 13.498], [-3.436, 3.807, 14.414], [-3.711, 1.233, 14.462], [-0.947, 1.688, 14.456], [-0.957, 4.233, 14.564], [-6.062, 3.301, 14.591], [-6.26, 0.75, 14.633], [-9.178, 2.603, 14.726], [-7.4, -0.773, 14.785], [-9.115, -0.039, 14.928], [-4.867, -0.394, 14.889], [-7.928, 1.347, 15.037], [-2.295, 0.101, 14.845], [-7.502, 1.569, 16.766], [-2.277, 2.706, 16.633], [-7.518, -1.14, 16.734], [-2.227, 0.009, 16.666], [-8.749, 0.212, 16.799], [-3.608, 1.154, 16.668], [-8.763, 2.845, 16.585], [-3.674, 3.769, 16.907], [-5.003, -0.35, 16.702], [-10.48, -1.917, 16.709], [-4.968, 2.325, 16.67], [-10.493, 0.848, 16.743], [-0.719, 2.114, 17.123], [-8.907, 2.503, 18.739], [-3.524, 3.726, 18.757], [-8.885, -0.167, 18.746], [-3.523, 1.049, 18.737], [-10.131, 1.129, 18.703], [-4.961, 2.145, 18.808], [-10.122, -1.518, 18.643], [-4.905, -0.443, 18.632], [-6.343, 0.649, 18.757], [-1.039, 1.79, 18.811], [-6.351, 3.31, 18.751], [-1.046, 4.482, 18.774], [-10.231, -1.818, 20.735], [-4.936, -0.607, 20.845], [-10.253, 0.836, 20.758], [-4.851, 2.005, 20.816], [-0.693, 4.8, 20.757], [-6.286, 3.147, 20.802], [-1.11, 1.517, 20.818], [-6.394, 0.409, 20.902], [-7.713, 1.641, 20.766], [-2.298, 2.782, 20.832], [-7.713, -1.041, 20.781], [-2.329, 0.175, 20.813]]}, "structure_relaxed_in_r2scan": {"lattice_angstrom": [[0.0, 5.329, 0.0], [-10.768, -2.664, 0.0], [-4.387, -1.04, 38.983]], "species": ["H", "H", "V", "V", "V", "V", "V", "H", "V", "V", "V", "H", "H", "H", "H", "V", "V", "V", "V", "V", "V", "V", "V", "Si", "Si", "Si", "Si", "Si", "Si", "Si", "C", "C", "C", "C", "C", "C", "C", "Si", "Si", "Si", "Si", "Si", "Si", "Si", "C", "C", "C", "C", "C", "C", "C", "Si", "Si", "Si", "Si", "Si", "Si", "Si", "C", "C", "C", "C", "C", "C", "C", "Si", "Si", "Si", "Si", "Si", "Si", "Si", "C", "C", "C", "C", "C", "C", "C", "Si", "Si", "Si", "Si", "Si", "Si", "Si", "C", "C", "C", "C", "C", "C", "C", "Si", "Si", "Si", "Si", "Si", "Si", "Si", "C", "C", "C", "C", "C", "C", "C", "Si", "Si", "Si", "Si", "Si", "Si", "Si", "C", "C", "C", "C", "C", "C", "C", "Si", "Si", "Si", "Si", "Si", "Si", "Si", "C", "C", "C", "C", "C", "C", "C", "Si", "Si", "Si", "Si", "Si", "Si", "Si", "C", "C", "C", "C", "C", "C", "C", "Si", "Si", "Si", "Si", "Si", "Si", "Si", "V", "V", "V", "V", "V", "V", "V", "C", "H", "V", "H", "C", "H", "V", "V", "V", "V", "V", "V", "V", "H", "V", "H", "H", "H", "V", "V", "V", "V", "H", "H", "H", "H", "V", "V", "V", "V", "H", "V", "V", "V", "V", "H", "H", "H", "H", "V", "V", "V", "V", "V", "V", "V", "V", "H", "H", "H", "H", "V", "V", "V", "V"], "cartesian_positions_angstrom": [[-9.744, 2.595, -18.574], [-3.329, 2.414, -16.188], [-4.66, 3.59, -16.183], [-4.726, 0.996, -16.196], [-10.028, -0.472, -16.175], [-1.888, 1.32, -16.185], [-7.378, 0.401, -16.18], [-3.277, -0.156, -16.144], [-7.339, 2.955, -16.128], [-1.832, 4.027, -16.141], [-10.009, 2.189, -16.082], [-5.859, -0.469, -15.938], [-8.82, 0.258, -15.111], [-0.476, 1.514, -15.103], [-4.622, 3.576, -14.306], [-0.764, 2.958, -14.064], [-3.28, 2.287, -14.067], [-5.951, 2.061, -14.066], [-3.296, -0.275, -14.065], [-8.49, -1.155, -14.034], [-5.986, -0.509, -14.038], [-0.526, 0.155, -13.975], [-8.691, 1.606, -13.973], [-4.614, 0.91, -12.34], [-1.84, 1.112, -12.296], [-7.382, 0.66, -12.268], [-2.582, 3.69, -12.265], [-6.696, 3.384, -12.247], [-10.42, 1.061, -12.192], [-9.557, -2.01, -12.174], [-4.613, 0.906, -10.425], [-1.582, 0.939, -10.397], [-3.012, 3.586, -10.412], [-6.229, 3.509, -10.399], [-7.65, 0.836, -10.373], [-10.713, 0.899, -10.333], [-9.28, -1.802, -10.317], [-4.623, -0.889, -9.861], [-3.093, 1.807, -9.765], [-1.508, 4.483, -9.754], [-6.146, 1.75, -9.753], [-0.028, 1.787, -9.743], [-9.19, 1.755, -9.714], [-7.72, -0.914, -9.724], [-4.62, -0.892, -7.929], [-3.087, 1.792, -7.876], [-1.527, 4.456, -7.87], [-6.149, 1.771, -7.866], [-0.011, 1.781, -7.855], [-9.209, 1.767, -7.837], [-7.701, -0.898, -7.846], [-3.084, 0.007, -7.265], [-6.149, -0.007, -7.251], [-4.62, 2.673, -7.25], [-1.545, 2.672, -7.239], [-10.76, -2.661, -7.23], [-7.682, 2.657, -7.218], [-9.233, -0.007, -7.218], [-9.233, -0.003, -5.33], [-6.149, 0.0, -5.351], [-7.688, 2.664, -5.331], [-3.08, 0.001, -5.36], [-4.614, 2.672, -5.351], [0.001, -0.001, -5.339], [-1.541, 2.666, -5.345], [-0.003, 1.775, -4.716], [-7.687, -0.887, -4.718], [-9.228, 1.776, -4.715], [-4.615, -0.885, -4.722], [-6.148, 1.777, -4.721], [-1.542, 4.441, -4.723], [-3.08, 1.777, -4.725], [0.0, 1.776, -2.831], [-7.692, -0.888, -2.831], [-9.23, 1.776, -2.831], [-4.615, -0.888, -2.831], [-6.153, 1.776, -2.831], [-1.538, 4.441, -2.831], [-3.077, 1.776, -2.831], [-1.538, 0.888, -2.204], [-9.23, -1.776, -2.204], [0.0, 3.553, -2.204], [-6.153, 3.553, -2.204], [-7.692, 0.888, -2.204], [-3.077, 3.553, -2.204], [-4.615, 0.888, -2.204], [-1.538, 0.888, -0.317], [-9.23, -1.776, -0.317], [0.0, 3.553, -0.317], [-6.153, 3.553, -0.317], [-7.692, 0.888, -0.317], [-3.077, 3.553, -0.317], [-4.615, 0.888, -0.317], [-9.23, 0.0, 0.314], [-6.153, 0.0, 0.314], [-7.692, 2.664, 0.314], [-3.077, 0.0, 0.314], [-4.615, 2.664, 0.314], [0.0, 0.0, 0.314], [-1.538, 2.664, 0.314], [-9.23, 0.0, 2.206], [-6.153, 0.0, 2.206], [-7.692, 2.664, 2.206], [-3.077, 0.0, 2.206], [-4.615, 2.664, 2.206], [0.0, 0.0, 2.206], [-1.538, 2.664, 2.206], [-1.538, 0.888, 2.831], [-9.23, -1.776, 2.831], [0.0, 3.553, 2.831], [-6.153, 3.553, 2.831], [-7.692, 0.888, 2.831], [-3.077, 3.553, 2.831], [-4.615, 0.888, 2.831], [-1.538, 0.891, 4.714], [-9.228, -1.773, 4.717], [0.004, 3.556, 4.719], [-6.15, 3.548, 4.723], [-7.694, 0.884, 4.727], [-3.07, 3.554, 4.72], [-4.616, 0.887, 4.72], [-0.001, 1.778, 5.342], [-7.687, -0.896, 5.356], [-9.228, 1.787, 5.353], [-4.609, -0.89, 5.347], [-6.155, 1.77, 5.356], [-1.529, 4.447, 5.346], [-3.077, 1.776, 5.341], [-1.522, 4.454, 7.236], [-3.08, 1.776, 7.228], [-0.005, 1.788, 7.225], [-4.6, -0.895, 7.237], [-9.233, 1.797, 7.242], [-6.154, 1.762, 7.251], [-7.687, -0.902, 7.251], [-1.547, 2.678, 7.848], [-3.058, 0.002, 7.861], [-10.763, -2.636, 7.894], [-4.616, 2.655, 7.861], [-9.231, 0.016, 7.842], [-6.143, -0.024, 7.878], [-7.687, 2.648, 7.91], [-1.564, 2.69, 9.728], [-3.039, 0.004, 9.747], [-9.23, 0.036, 9.69], [-10.764, -2.604, 9.809], [-4.614, 2.643, 9.756], [-6.129, -0.058, 9.766], [-7.676, 2.643, 9.838], [-0.001, 1.897, 10.369], [-4.546, -0.916, 10.371], [-3.082, 1.771, 10.383], [-1.516, 4.444, 10.418], [-9.253, 1.768, 10.44], [-6.109, 1.703, 10.389], [-7.74, -0.86, 10.482], [-10.769, -2.428, 12.226], [-2.994, -0.008, 12.269], [-1.912, 2.823, 12.388], [-10.208, 0.397, 12.598], [-4.605, 2.537, 12.379], [-5.582, -0.089, 12.43], [-7.511, 1.836, 12.497], [-6.358, 3.425, 12.562], [-1.591, 1.028, 12.894], [-8.023, -0.936, 12.895], [-8.62, 0.719, 13.364], [-9.923, -1.266, 13.594], [-10.393, 1.834, 13.563], [-3.568, 3.813, 14.49], [-3.789, 1.25, 14.504], [-0.974, 1.7, 14.548], [-1.029, 4.253, 14.634], [-6.177, 3.224, 14.61], [-6.329, 0.692, 14.645], [-9.177, 2.586, 14.689], [-7.485, -0.844, 14.87], [-9.134, -0.04, 14.968], [-4.866, -0.299, 14.926], [-7.945, 1.358, 15.13], [-2.41, 0.075, 14.84], [-7.593, 1.52, 16.843], [-2.327, 2.75, 16.684], [-7.596, -1.184, 16.781], [-2.255, 0.054, 16.695], [-8.866, 0.106, 16.881], [-3.687, 1.133, 16.776], [-8.825, 2.777, 16.537], [-3.731, 3.806, 16.77], [-5.082, -0.36, 16.752], [-10.47, -1.895, 16.757], [-5.056, 2.298, 16.702], [-10.522, 0.888, 16.778], [-0.762, 2.12, 17.1], [-8.96, 2.436, 18.801], [-3.571, 3.748, 18.709], [-8.956, -0.24, 18.79], [-3.565, 1.1, 18.75], [-10.291, 0.958, 18.793], [-4.96, 2.227, 18.783], [-10.37, -1.795, 18.782], [-5.051, -0.56, 18.745], [-6.406, 0.612, 18.788], [-1.083, 1.884, 18.823], [-6.425, 3.273, 18.786], [-1.063, 4.564, 18.794], [-10.289, -1.856, 20.792], [-4.957, -0.584, 20.821], [-10.315, 0.796, 20.792], [-4.891, 2.04, 20.81], [-0.821, 4.706, 20.838], [-6.312, 3.16, 20.797], [-1.072, 1.69, 20.865], [-6.465, 0.352, 20.867], [-7.748, 1.595, 20.798], [-2.36, 2.873, 20.844], [-7.767, -1.088, 20.794], [-2.362, 0.269, 20.849]]}}], "notes_on_the_results": {"notes": ["the search could add or remove atoms at the chemical potentials given, as if from a reservoir, and the interface energy includes what that gained; had the two crystals been their only source, with pure elements left over, the same cells would give 1.65 J/m², or less if those elements reacted in turn"]}, "run_times": ["structure search with the learned potential PET-MAD, 8 runs (139 to 263 atoms): 465 to 2,001 s each on 16 vCPUs (AMD EPYC, Intel Xeon).", "r²SCAN relaxation in our DFT code, 4 runs (139 to 223 atoms): 276 to 669 s each on 16 vCPUs (AMD EPYC, Intel Xeon).", "r²SCAN single point in our DFT code (139 atoms): 490 s on 16 vCPUs (AMD EPYC).", "r²SCAN single point in our DFT code, 3 runs (206 to 223 atoms): 181 to 660 s each on 16 vCPUs (AMD EPYC, Intel Xeon)."]}